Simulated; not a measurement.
{"formula": "Mg3Cu4Ga2", "space_group": "C2/m", "property": "orbital make-up of the electronic states", "method": {"name": "r²SCAN, with Löwdin's projections of the states", "program": "our DFT code", "known_error": "In our tests on 61 crystals, our DFT code and VASP agreed within 0.05 eV on a centre and 1 point on a share nine times in ten, but another choice of orbitals often changes a share by 10 to 60% of itself, and typically moves a centre by 0.1 eV, or by 0.3 for an early metal's d and 0.7 for a metal's p."}, "notes": ["Our DFT code projects the states on free atoms' orbitals, made orthogonal by Löwdin's method, and our own script averages over energy, so counts and shares are approximate.", "A shell's centre is the mean energy of the middle 80% of its filled states, over all its element's atoms, and its marks are the means around their 10% and 90% points. Its count includes its share of the bonds, so a formally empty shell has one too.", "Energies are from the Fermi level, and states are counted down to −12 eV, or −17 for Ga 4s and Ga 4p. A shell may have gaps between its marks, so its centre is a mean and needn't be a level. Weight in a distant band can pull a mark far out, and the centre too.", "Densities of states are of both spins, and are converged to about 5%, except beside narrow peaks and in dips. Those at the Fermi level are averaged over about 0.1 eV, so beside a steep edge they take in its tail."], "caution": "Some of these results are doubtful; see the notes after them.", "values": {"filled_shells": {"Cu 3d": {"electrons_per_atom": 9.8, "centre_eV": -3.49, "lower_mark_eV": -4.4, "upper_mark_eV": -2.6}, "Ga 4s": {"electrons_per_atom": 1.5, "centre_eV": -6.9, "lower_mark_eV": -9.2, "upper_mark_eV": -1.9}, "Ga 4p": {"electrons_per_atom": 3.3, "centre_eV": -3.19, "lower_mark_eV": -6.0, "upper_mark_eV": -0.6}}, "states_at_the_fermi_level_per_eV_per_atom": 0.24, "mean_states_per_eV_per_atom_in_ranges_from_the_fermi_level": {"−1.5 to 0 eV": 0.34, "−0.3 to 0 eV": 0.26, "0 to 0.3 eV": 0.23, "0 to 1.5 eV": 0.27}, "shares_at_the_fermi_level_percent": {"Ga 4p": 37, "Cu 3d": 12, "Ga 4s": 5, "the rest": 46}, "states_at_the_fermi_level_per_eV_per_atom_of_its_element": {"Cu 3d": 0.065, "Ga 4s": 0.051, "Ga 4p": 0.4}}, "structure": {"cell": {"a": 9.109, "b": 4.13, "c": 7.728, "beta": 98.85}, "sites": [["Mg", "2a", 0, 0, 0], ["Mg", "4i", 0.3859, 0, 0.6144], ["Cu", "4i", 0.0922, 0, 0.6296], ["Cu", "4i", 0.2737, 0, 0.9166], ["Ga", "4i", 0.2993, 0, 0.2372]], "relaxed_in": "r²SCAN", "starting_structure": "a calculated one from the Alexandria database"}, "ground_state": {"method": "r²SCAN", "program": "our DFT code", "energy_above_hull_meV_per_atom": 94, "magnetic_order": "none"}, "notes_on_the_results": {"notes": ["Within 1.5 eV of the Fermi level the density of states, per eV and atom and averaged over about 0.1 eV, is highest (0.40) at the lower end of that range. Within 1.5 eV of the Fermi level it is lowest (0.21) at +0.35 eV.", "The rest of the states lies in shells that aren't named, such as most elements' outer s, or in no orbital, as between the atoms. At the Fermi level it is so large that the named shells are a poor description. Most metals' empty p shells aren't projected on, so their neighbours' counts and shares take in part of that weight."]}, "run_times": {"this_property": ["Our DFT code, r²SCAN single point with density of states (9 atoms, 500 k-points, 2,916-point k-mesh for the density of states): 42 s on 16 vCPUs (AMD EPYC)."]}}